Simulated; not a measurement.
{"formula": "Ca2Au2Hg3", "space_group": "Cmmm", "property": "optical response and colour of a metal", "method": {"name": "r²SCAN", "program": "dft", "known_error": "In our tests on 21 metals, its reflectance near 633 nm missed the measured one by 4 percentage points in the median, but by 19 to 28 in copper, TiN and AuAl₂, and in an earlier test by 38 in VN."}, "notes": ["The spectrum is that of independent particles, without local fields or spin–orbit coupling. The free electrons' damping isn't calculated, but taken as 0.1 eV. The transitions between bands are smeared by 0.1 eV, and their lifetimes, which would smooth peaks and dips, are left out.", "A reflectance is a flat surface's at normal incidence, and the colour is that of its mirror reflection in daylight. They and ε are means over polarisations. The film is free-standing and has that mean ε, and the sunlight is AM1.5G. The sphere is far smaller than the wavelength, and a value for a range is a mean over photon energy.", "r²SCAN puts the filled d bands of Au too high, so any transitions from them begin too low, in a true metal by some tenths of an eV.", "The lowest plasmon is taken as the first energy at which ε₁ rises through zero with an ε₂ under 2, or under 5 if that zero is sharp. The strongest peak of energy loss can lie far higher. Over 8 eV ε₁ often grazes zero, so the plasmon can be many eV wide, and another zero could have counted. Its energy hasn't been tested against measurement."], "values": {"unscreened_plasma_energy_of_free_electrons_eV": 4.73, "least_unscreened_plasma_energy_over_polarisations_eV": 4.39, "polarisation_of_plasmon_and_onset": "along a", "lowest_plasmon_eV": 8.79, "interband_onset_eV": null, "reflectance_percent": {"450 nm": 62, "550 nm": 65, "633 nm": 68, "650 nm": 68}, "permittivity_at_633_nm": {"ε1": -12, "ε2": 18}, "interband_ε2": {"0.5 eV": 69, "0.75 eV": 42, "1 eV": 41, "1.25 eV": 27, "1.5 eV": 27, "2 eV": 17, "3 eV": 6.0, "5 eV": 4.4}, "plasmonic_quality_−ε1/ε2_at_633_nm": 0.69, "colour_CIELAB": {"L*": 85, "a*": 0, "b*": 2, "C*": 2}, "sunlight_absorbed_by_an_opaque_piece_percent": 32, "daylight_through_a_10_nm_film_percent": 28, "width_of_hyperbolic_range_eV": 0.0, "absorption_of_a_small_sphere_in_water_um2_per_um3": {"400 to 700 nm": 22, "700 to 1350 nm": 4.8}, "mean_interband_ε2_from_800_to_2500_nm": 39}, "structure": {"cell": {"a": 4.389, "b": 20.579, "c": 3.768}, "sites": [["Ca", "4i", 0, 0.1622, 0], ["Au", "4j", 0, 0.2909, 0.5], ["Hg", "2a", 0, 0, 0], ["Hg", "4j", 0, 0.4287, 0.5]], "relaxed_in": "r²SCAN", "starting_structure": "a calculated one from the Alexandria database"}, "ground_state": {"method": "r²SCAN", "program": "dft", "energy_above_hull_meV_per_atom": 12, "magnetic_order": "none"}, "notes_on_the_results": {"notes": ["The free electrons' plasma energy is 4.73 eV (5.3 along a, 4.4 along b and 4.5 along c). The plasmon is given for light polarised along a, where the crystal conducts best. That polarisation's ε₁ first rises through zero at 1.44 eV, but with an ε₂ of 20 that is too damped to count as a plasmon. The lowest zero that is sharp, or has little loss, is the plasmon at 8.79 eV.", "For light polarised along a, the ε₂ of the transitions between bands is already over 1 at 0.3 eV, the lowest energy that is looked at, so no onset is given. A clear window, in which it stays under 1 just above the plasmon, is looked for only where the plasmon lies under 5 eV.", "At 633 nm, depending on the polarisation, it reflects 65% along a, 73% along b and 65% along c, a contrast of 8 points.", "The absorption of a small sphere of it in water has no strong, clear peak between 0.5 and 5 eV, but rises to 95 μm² per μm³ by 5 eV. The sphere's plasmon needs ε₁ near −3.5 and a small ε₂.", "From 6.12 eV to 6.93 eV, ε₁ is negative for one polarisation and positive for another, and that is the widest of several such stretches. But to count as hyperbolic it has to be larger in size than ε₂ in both, and no such range is 0.05 eV wide. Within that stretch it comes nearest at 6.48 eV, where ε is −0.39 + 3.0i along a, −0.92 + 2.0i along b and 0.62 + 2.9i along c."]}, "run_times": {"this_property": ["r²SCAN single point with independent-particle optics (7 atoms, 400 k-points, 200-point k-mesh for the optics, 119 bands, k·p interpolation between the k-points): 2.3 min on 4 vCPUs (Intel Xeon)."]}}